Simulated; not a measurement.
{"formula": "RbLiMg2Cl6", "space_group": "C2/c", "property": "effective masses", "method": {"name": "r²SCAN+rVV10 without spin–orbit coupling or phonons, as the bare bands' conductivity masses, averaged over each edge's carriers at 300 K", "program": "The DFT code and BoltzTraP2 26.3.1", "known_error": "We have no test on bands as narrow as its holes', whose masses depend strongly on the functional, and whose real carriers often hop as small polarons, while in our tests the electrons' masses of 12 semiconductors were 8% off HSE06's."}, "notes": ["A carrier's mass is the harmonic mean over directions.", "The distance to the next band is the least at one k-point, among the states within 0.1 eV of the edge.", "A density-of-states mass gives the effective density of states at 300 K, and can lie under the conductivity mass where a band isn't parabolic.", "Coordinates of k are in the reciprocal axes of the conventional cell.", "The remaining notes are on the crystal's structure and ground state.", "The gap of a halide in r²SCAN+rVV10 is typically 25 to 35% too narrow, by our tests."], "caution": "The crystal's structure or ground state is in some doubt; see the notes after the results.", "values": {"electron_mass_mₑ": 0.49, "electron_masses_by_direction_mₑ": {"at 2° from c": 0.45, "across that direction": 0.52}, "electron_density_of_states_mass_mₑ": 0.49, "effective_density_of_conduction_states_at_300_K_per_cm3": 8.5e+18, "conduction_bottom_at": "Γ", "distance_to_the_next_conduction_band_eV": 1.26, "hole_mass_mₑ": 16, "hole_masses_by_direction_mₑ": {"at 2° from a": 10, "along b": 18, "at 2° from the normal to the ab plane": 30}, "hole_density_of_states_mass_mₑ": 11, "effective_density_of_valence_states_at_300_K_per_cm3": 9.1e+20, "valence_top_at": "zone-boundary point k = (1, 0, 0)", "distance_to_the_next_valence_band_eV": 0.0}, "structure": {"cell": {"a": 13.52, "b": 11.972, "c": 7.582, "beta": 113.23}, "sites": [["Rb", "4e", 0, 0.1656, 0.25], ["Li", "4e", 0, 0.8227, 0.25], ["Mg", "8f", 0.1935, 0.4336, 0.1821], ["Cl", "8f", 0.1213, 0.2729, 0.0121], ["Cl", "8f", 0.1199, 0.0587, 0.6737], ["Cl", "8f", 0.1382, 0.4211, 0.4478]], "relaxed_in": "r²SCAN+rVV10", "starting_structure": "a calculated one from the Alexandria database"}, "ground_state": {"method": "r²SCAN+rVV10", "program": "dft", "energy_above_hull_meV_per_atom": 110, "magnetic_order": "none"}, "notes_on_the_results": {"notes": ["The remaining notes are on the crystal's structure and ground state.", "The crystal's relaxation moved far from the starting structure."]}, "run_times": {"this_property": ["r²SCAN+rVV10 single point with band energies, 5 runs (20 atoms, 18 k-points): from 5 s (bands at 35 k-points) to 45 s (bands at 320 k-points) on 16 vCPUs, summing to 1.8 min.", "BoltzTraP2, band interpolation and Boltzmann transport (20 atoms, 10 bands, 279 irreducible k-points): 6 s on 4 vCPUs (Intel Xeon).", "Together these used 30 vCPU-minutes."]}}